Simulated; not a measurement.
{"formula": "CsGeB3O7", "space_group": "Pna2_1", "property": "electric field gradients and quadrupole couplings", "method": {"name": "r²SCAN", "program": "dft", "known_error": "In our tests on 74 crystals, 83 quadrupole couplings of various elements lay typically 10% from the measured ones, and within 25% four times in five, though small ones can be far off."}, "notes": ["The gradients are for atoms at rest. Vzz is the tensor's principal value of largest size. A coupling is the size of eQVzz/h, for the isotope's tabulated quadrupole moment Q (Stone, IAEA, INDC(NDS)-0833, 2021). A site's number counts its element's sites in the structure's order.", "The remaining notes are on the crystal's structure and ground state.", "The gap in r²SCAN is typically 20 to 30% too narrow, by our tests."], "structure": {"cell": {"a": 9.58, "b": 9.855, "c": 7.018}, "sites": [["Cs", "4a", 0.0035, 0.1723, 0], ["Ge", "4a", 0.2275, 0.3891, 0.4876], ["B", "4a", 0.0411, 0.718, 0.9531], ["B", "4a", 0.1517, 0.5644, 0.1919], ["B", "4a", 0.1733, 0.509, 0.8612], ["O", "4a", 0.0744, 0.6741, 0.1477], ["O", "4a", 0.0932, 0.6159, 0.8129], ["O", "4a", 0.1043, 0.8507, 0.9147], ["O", "4a", 0.1095, 0.2625, 0.4307], ["O", "4a", 0.1856, 0.5459, 0.3802], ["O", "4a", 0.1997, 0.4767, 0.0523], ["O", "4a", 0.2356, 0.4222, 0.7346]], "relaxed_in": "r²SCAN", "starting_structure": "a measured one from the Crystallography Open Database"}, "values": {"sites": {"Cs": {"Vzz_1e21_V_per_m2": -4.93, "asymmetry": 0.36, "isotope": "133Cs", "quadrupole_coupling_size_MHz": 0.409, "highest_NQR_line_MHz": 0.086}, "Ge": {"Vzz_1e21_V_per_m2": -5.94, "asymmetry": 0.74, "isotope": "73Ge", "quadrupole_coupling_size_MHz": 28.2, "highest_NQR_line_MHz": 4.48}, "B1": {"Vzz_1e21_V_per_m2": 0.29, "asymmetry": 0.43, "Vzz_axis": "at 39° to its shortest bond (to O)", "isotope": "11B", "quadrupole_coupling_size_MHz": 0.283, "highest_NQR_line_MHz": 0.146}, "B2": {"Vzz_1e21_V_per_m2": 2.56, "asymmetry": 0.18, "Vzz_axis": "at 90° to its shortest bond (to O)", "isotope": "11B", "quadrupole_coupling_size_MHz": 2.51, "highest_NQR_line_MHz": 1.26}, "B3": {"Vzz_1e21_V_per_m2": 2.47, "asymmetry": 0.25, "Vzz_axis": "at 89° to its shortest bond (to O)", "isotope": "11B", "quadrupole_coupling_size_MHz": 2.42, "highest_NQR_line_MHz": 1.22}, "O1": {"Vzz_1e21_V_per_m2": 8.13, "asymmetry": 0.3, "isotope": "17O", "quadrupole_coupling_size_MHz": 5.03, "highest_NQR_line_MHz": 1.48}, "O2": {"Vzz_1e21_V_per_m2": 8.49, "asymmetry": 0.25, "isotope": "17O", "quadrupole_coupling_size_MHz": 5.26, "highest_NQR_line_MHz": 1.56}, "O3": {"Vzz_1e21_V_per_m2": 11.2, "asymmetry": 0.64, "isotope": "17O", "quadrupole_coupling_size_MHz": 6.9, "highest_NQR_line_MHz": 1.94}, "O4": {"Vzz_1e21_V_per_m2": 11.3, "asymmetry": 0.6, "isotope": "17O", "quadrupole_coupling_size_MHz": 7.0, "highest_NQR_line_MHz": 1.98}, "O5": {"Vzz_1e21_V_per_m2": 9.72, "asymmetry": 0.46, "isotope": "17O", "quadrupole_coupling_size_MHz": 6.02, "highest_NQR_line_MHz": 1.74}, "O6": {"Vzz_1e21_V_per_m2": 7.87, "asymmetry": 0.38, "isotope": "17O", "quadrupole_coupling_size_MHz": 4.87, "highest_NQR_line_MHz": 1.42}, "O7": {"Vzz_1e21_V_per_m2": 10.7, "asymmetry": 0.2, "isotope": "17O", "quadrupole_coupling_size_MHz": 6.63, "highest_NQR_line_MHz": 1.97}}}, "ground_state": {"method": "r²SCAN", "program": "dft", "energy_above_hull_meV_per_atom": 0, "magnetic_order": "none"}, "notes_on_the_results": {"notes": ["By Löwdin's projections, B1's p orbital along the axis of Vzz holds 0.58 electrons, and the two across it 0.59 each on average; B2's p orbital along the axis of Vzz holds 0.51 electrons, and the two across it 0.62 each on average; B3's p orbital along the axis of Vzz holds 0.52 electrons, and the two across it 0.61 each on average. These counts move charge from anions to cations, so they compare only between sites with like neighbours, and to about 0.03 electron. In our tests an imbalance of under 0.2 electron followed the gradient poorly."]}, "run_times": {"this_property": ["r²SCAN single point with electric field gradients (48 atoms, 72 k-points): 29 s on 16 vCPUs (AMD EPYC).", "r²SCAN single point (48 atoms, 72 k-points): 45 s on 16 vCPUs (AMD EPYC).", "Together these used 20 vCPU-minutes."]}}